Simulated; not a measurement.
{"formula": "MgMoFe4", "space_group": "F-43m", "property": "relaxed structure and formation energy", "method": {"name": "r²SCAN", "program": "dft", "known_error": "On magnetic metals in our tests, it missed measured formation enthalpies by 0.08 eV per atom and volumes by 2% on average. Its competing phases and elements may have used any of our builds. Put on one zero, their energies agreed within 0.13 meV per atom in nine of ten, but about one magnetic run in fifty ended in another state."}, "notes": ["A learned potential took the relaxation's first steps, and DFT finished it. No distortion of lower symmetry was looked for, except any that an order of spins or orbitals brings, so the crystal may be unstable against one.", "The hull is built from a list of measured and predicted phases of these elements, in the same method. Most of those were relaxed by a learned potential and then loosely by DFT, which in a few left the potential's cell as it was.", "In our tests the cohesive energies of 22 transition metals missed by 0.4 eV per atom on average, and a compound carries its elements' errors in proportion.", "The states at the Fermi level are averaged over about 0.1 eV.", "The formation energy is relative to hcp Mg, bcc Mo and ferromagnetic bcc Fe.", "Our list of phases has no other structure of this formula, so none was compared.", "r²SCAN puts the magnetic metals Cr, Fe and Co too low in energy beside many of their compounds, so one that has been made can seem unstable, most of all where that element is among its competing phases. In our tests, the formation energies of CoSb, Co₂P, Zr₂Co, HfCo₂, FeGe, FeSi and Cr₃Si lay about 0.1 to 0.2 eV per atom above measured ones, but those of Pt's alloys with Cr or Fe (CrPt₃, FePt, FePt₃ and Fe₃Pt) lay about as far below.", "r²SCAN can give a metal moments that are too large, or that the real one lacks, and can choose the wrong order."], "structure": {"cell": {"a": 6.827}, "sites": [["Mg", "4a", 0, 0, 0], ["Mo", "4c", 0.25, 0.25, 0.25], ["Fe", "16e", 0.6256, 0.6256, 0.6256]], "relaxed_in": "r²SCAN", "before_relaxation": {"source": "a calculated one from the Alexandria database", "space_group": "F-43m", "cell": {"a": 6.75}, "sites": [["Mg", "4a", 0, 0, 0], ["Mo", "4c", 0.25, 0.25, 0.25], ["Fe", "16e", 0.6247, 0.6247, 0.6247]]}}, "values": {"formation_energy_eV_per_atom": 0.178, "energy_above_hull_meV_per_atom": 178, "cohesive_energy_eV_per_atom": 4.16, "band_gap_eV": 0.0, "states_at_fermi_level_per_eV_per_atom": 0.56, "unenhanced_sommerfeld_coefficient_mJ_per_K2_per_mol_of_atoms": 1.33, "density_g_per_cm3": 7.17, "volume_Å3_per_atom": 13.26, "magnetic_order": "ferrimagnetic", "kind_of_order_is_decided_in_this_method": true, "net_moment_μB_per_formula_unit": 7.83, "dimensions_of_bonding": 3, "is_polar": false, "nearest_neighbours_Å": {"Fe–Fe": 2.4, "Mg–Fe": 2.83, "Mo–Fe": 2.83}, "neighbours": {"Mg": "12 Fe at 2.83 Å and 4 Mo at 2.96 Å", "Mo": "12 Fe at 2.83 Å and 4 Mg at 2.96 Å", "Fe": "6 Fe (3 at 2.40 and 3 at 2.43 Å), 3 Mg at 2.83 Å and 3 Mo at 2.83 Å [icosahedron]"}, "lowest_mixture_of_other_formulas": [{"formula": "Fe", "share_of_atoms": 0.667}, {"formula": "Mg", "share_of_atoms": 0.167}, {"formula": "Mo", "share_of_atoms": 0.167}], "energy_above_that_mixture_meV_per_atom": 178}, "run_times": {"relaxation_and_ground_state": ["The learned potential PET-OMat, first guess at the structure, which DFT may not use (6 atoms): 11 s on 4 vCPUs (AMD EPYC).", "r²SCAN single point (6 atoms, 5×5×5 k-mesh, spin-polarised): 14 s on 4 vCPUs (AMD EPYC).", "r²SCAN relaxation (6 atoms, 8×8×8 k-mesh, spin-polarised, 6 steps): 17 s on 4 vCPUs (AMD EPYC).", "r²SCAN relaxation (6 atoms, 8×8×8 k-mesh, spin-polarised, 6 steps): 12 s on 16 vCPUs (AMD EPYC).", "r²SCAN single point, 14 runs: from 3 s (6 atoms, 432 k-points, light settings) to 36 s (6 atoms, 11×11×11 k-mesh, spin-polarised) on 4 vCPUs (AMD EPYC), summing to 3.1 min.", "r²SCAN single point (12 atoms, 216 k-points, spin-polarised, light settings): 10 s on 16 vCPUs (AMD EPYC).", "r²SCAN single point with band energies (6 atoms, 10×10×10 k-mesh, bands at 108 k-points, spin-polarised): 30 s on 4 vCPUs (AMD EPYC).", "Together these used 23 vCPU-minutes."]}}